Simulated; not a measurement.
{"material": "amorphous Nb₂O₅", "defect": "Sc in place of Nb", "method": "These results are calculated by density functional theory, in the hybrid HSE06 unless a key names another functional. The film is modelled by 6 periodic cells, with no surface, which were chosen from 8 for a low energy and a wide gap. First the learned potential PET-MAD-S 1.6 quenched them from the melt at about 60 K/ps, with springs to keep hot anions from pairing. r²SCAN then aged each by keeping whichever of over 100 local disturbances lowered it, and r²SCAN+rVV10 relaxed it to zero stress. Plain r²SCAN then relaxed its atoms once more. Each site is a random Nb atom of a cell. The film only relaxes about the defect, and isn't melted or annealed with it, so an impurity that was there during growth may be bonded otherwise. Our plane-wave PAW DFT code relaxed each charge at fixed volume and spin, first in r²SCAN (500 eV) from distorted starts and from the neighbouring charges' structures, and then in HSE06 (450 eV) from the best of those, at Γ. Spin–orbit coupling and zero-point motion are left out. Charged cells have Kumagai and Oba's correction, and vertical levels that of Gake et al., both in our own code, with the film's dielectric constants from perturbation theory in r²SCAN, at Γ in one to three of its cells.", "known_error": "In our tests, mostly on vacancies, H and main-group guests in oxides and nitrides, a site's thermodynamic level in HSE06 moved by 0.05 eV in VASP at the same structures (root mean square), by 0.2 in a cell four times as large, and by 0.2 with 60% more starts, which moved a mean of six sites by 0.1. Most hardly moved, and a few by 1 eV or more. Those starts moved HSE06's vertical levels by 0.4 eV, and formation energies in both HSE06 and r²SCAN by 0.2, apart from two sites in Si₃N₄. Where we compared them, HSE06's gaps of such cells lay from about 1.5 eV under measured ones (SiO₂ and AlN) to about 1 over (Nb₂O₅), so whether a level near an edge is in a real film's gap isn't settled.", "check_against_measurements": "In HSE06, eleven vertical levels in amorphous oxides were 0.9 eV from measured absorption, photoemission and detrapping energies (root mean square), which misses our bar of 0.6, though an absorption also has the attraction that these leave out. The error in a change was 1.2 eV, against 2.1 for predicting none. HSE06's thermodynamic levels in two silicate glasses failed against redox potentials in melts: under 80% of pairs were in order, and changes were worse than predicting none. A melt compensates each charge and these cells don't, and the errors follow the defect's charge, by about 1 eV for each unit.", "warnings": ["Some of these results are doubtful; see the notes after them."], "definitions": "A level is the Fermi level at which two relaxed charges are equal in energy, whatever barrier lies between them. A vertical level keeps the atoms of its first charge, and has no attraction between electron and hole. Each method's edges are its own highest filled and lowest empty levels of the same cell with nothing added. They can be tail states, and they and the film's own traps can lie on the miscoordinated atoms that a fast quench leaves. U is the level at which a charge gains an electron less that at which it loses one. It is given only at sites where every carrier is on or beside the defect, and the spin on the Sc changes in both steps with no bond between anions made or broken, so its mean needn't be the difference of the mean levels. A carrier counts as spread if under about half of it lies in a sphere of 15 atoms' volume. So small a cell can't hold a shallow, hydrogen-like state. A state with no unpaired electron is spin-restricted. Each method has its own state of each charge, which is the lowest that it found, except that one with a spread carrier has to be 0.7 eV lower to count, and one with a carrier trapped elsewhere 0.5 eV. Charges that weren't tried can be lower, as the film itself can trap further carriers. A bond is any contact within 0.45 Å of the covalent radii's sum that no third atom bridges at over 80°. Formation energies have the Fermi level at the method's own valence edge, and exchange atoms with hcp Sc and bcc Nb. They leave out what the glass itself gained, where undoing the defect shows a gain. If the Sc held all the change, its formal valence would be the charge plus 5. An atom's spin or share is that in its Voronoi cell.", "charges_tried": ["0", "−1", "−2"], "site": "6 of 6", "place_angstrom": [0.39, 8.08, 4.06], "bonds_of_the_Nb_that_was_there_in_r2scan": "O at 1.83, O at 1.85, O at 1.89, O at 1.89, O at 2.35 Å", "the_host_cells_atoms_by_number_of_bonds_in_r2scan": {"Nb": {"5": 9, "6": 20, "7": 1}, "O": {"2": 53, "3": 22}}, "structure_before_relaxing_made_from_the_r2scan_host": {"lattice_angstrom": [[11.808, 0.078, 0.172], [0.081, 12.061, 0.189], [0.17, 0.193, 11.564]], "positions_angstrom": {"Nb1": [1.4, 2.1, 8.36], "Nb2": [10.5, 6.53, 1.92], "Nb3": [9.65, 1.28, 10.69], "Nb4": [4.35, 5.59, 1.29], "Nb5": [10.53, -0.18, 7.41], "Nb6": [2.66, 8.62, 11.53], "Nb7": [7.25, 11.59, 5.54], "Nb8": [3.78, 3.42, 11.04], "Nb9": [8.13, 6.07, 8.19], "Nb10": [0.38, 10.86, 0.09], "Nb11": [7.42, 11.78, 2.17], "Nb12": [10.66, 3.67, 7.76], "Nb13": [3.9, 12.07, 6.89], "Nb14": [3.47, 6.8, 9.14], "Nb15": [1.7, 10.19, 8.16], "Nb16": [0.68, 6.82, 7.58], "Nb17": [5.21, 10.24, 10.02], "Nb18": [7.76, 9.81, 8.14], "Nb19": [9.31, 5.23, 4.68], "Nb20": [3.85, 11.84, 0.8], "Nb21": [2.68, 10.87, 4.25], "Nb22": [6.18, 6.66, 3.49], "Nb23": [5.4, 8.5, 6.5], "Nb24": [10.26, 8.27, 10.38], "Nb25": [10.78, 11.49, 3.69], "Nb26": [6.91, 3.83, 10.69], "Nb27": [8.99, 3.09, 1.9], "Nb28": [7.23, 8.33, 1.03], "Nb29": [9.76, 2.01, 5.07], "O30": [9.65, 0.31, 9.01], "O31": [8.76, 11.16, 7.08], "O32": [6.53, 8.37, 2.99], "O33": [4.56, 5.55, 3.13], "O34": [7.86, 4.0, 0.78], "O35": [9.3, 9.25, 8.92], "O36": [8.95, 4.15, 8.1], "O37": [3.13, 1.52, 7.48], "O38": [3.54, 11.09, 2.6], "O39": [8.52, 8.05, 11.17], "O40": [2.12, 8.45, 7.82], "O41": [8.92, 11.32, 3.78], "O42": [4.06, 8.52, 9.94], "O43": [11.63, 10.32, 7.73], "O44": [5.38, 2.93, 10.02], "O45": [1.07, 11.57, 3.88], "O46": [8.59, 12.14, 0.4], "O47": [10.52, 1.47, 3.41], "O48": [10.65, 0.1, 5.48], "O49": [1.2, 9.24, 1.0], "O50": [8.76, 3.35, 3.97], "O51": [7.39, 7.77, 7.79], "O52": [10.42, 3.85, 5.63], "O53": [1.55, 10.18, 10.07], "O54": [5.68, 9.51, 8.2], "O55": [1.85, -0.2, 0.31], "O56": [0.6, 7.28, 5.76], "O57": [7.88, 1.55, 2.22], "O58": [11.63, 7.89, 9.05], "O59": [11.06, 9.59, 4.28], "O60": [0.93, 3.16, 7.03], "O61": [9.0, 7.5, 2.02], "O62": [0.61, 0.41, 8.04], "O63": [2.15, 5.81, 8.1], "O64": [5.83, 7.07, 5.28], "O65": [11.31, 5.48, 7.65], "O66": [4.27, 9.58, 5.63], "O67": [11.33, 2.8, 9.3], "O68": [7.06, 9.7, 6.09], "O69": [6.43, 11.58, 3.91], "O70": [2.22, 11.02, 6.42], "O71": [6.16, 9.24, 11.4], "O72": [7.09, 10.8, 9.58], "O73": [10.04, 2.34, 0.6], "O74": [3.72, 12.33, 5.03], "O75": [10.76, 6.7, 0.09], "O76": [7.69, 5.64, 3.65], "O77": [3.58, 10.91, 8.48], "O78": [8.21, 2.59, 10.23], "O79": [10.92, 9.77, 11.18], "O80": [10.13, 4.73, 2.36], "O81": [9.44, 6.61, 9.2], "O82": [2.89, 4.44, 0.81], "O83": [3.63, 1.73, 0.57], "O84": [8.56, 5.84, 6.23], "O85": [6.29, 6.77, 12.87], "O86": [10.43, 6.61, 4.22], "O87": [5.85, 12.08, 6.72], "O88": [8.09, 1.23, 5.4], "O89": [7.86, 10.03, 1.57], "O90": [5.8, 11.97, 1.4], "O91": [12.19, 7.25, 2.57], "O92": [4.55, 7.18, 7.61], "O93": [3.89, 10.16, 11.7], "O94": [3.44, 7.24, 1.1], "O95": [5.35, 4.08, 0.52], "O96": [11.53, 12.59, 11.05], "O97": [1.99, 9.0, 4.07], "O98": [11.13, 11.21, 1.91], "O99": [4.16, 5.46, 10.14], "O100": [2.41, 2.93, 9.84], "O101": [6.97, 5.29, 9.54], "O102": [1.99, 7.28, 10.41], "O103": [4.86, 12.02, 10.57], "O104": [10.28, 1.85, 7.01], "Sc105": [0.39, 8.08, 4.06]}}, "gap_in_hse06_ev": 4.32, "gap_in_r2scan_ev": 3.23, "levels": [{"charges": "0/−1", "above_valence_edge_in_hse06_ev": 2.55, "below_conduction_edge_in_hse06_ev": 1.77, "above_valence_edge_in_r2scan_ev": 1.4, "notes_on_hse06": ["Here a carrier lies mainly on the film's atoms beyond the defect's first neighbours at charge 0, in a trap that the film has anyway or that the defect made."]}, {"charges": "−1/−2", "above_valence_edge_in_hse06_ev": 0.81, "below_conduction_edge_in_hse06_ev": 3.51, "above_valence_edge_in_r2scan_ev": 0.26, "notes_on_hse06": ["Here the spin changes on the atoms beside the Sc, and hardly on the Sc itself."]}, {"charges": "0/−2", "above_valence_edge_in_hse06_ev": 1.68, "below_conduction_edge_in_hse06_ev": 2.64, "above_valence_edge_in_r2scan_ev": 0.83, "notes_on_hse06": ["Here a carrier lies mainly on the film's atoms beyond the defect's first neighbours at charge 0, in a trap that the film has anyway or that the defect made."]}], "vertical_levels": [{"from_charge": "−1", "to_charge": "−2", "above_valence_edge_in_hse06_ev": 2.38, "below_conduction_edge_in_hse06_ev": 1.94}], "states_in_hse06": [{"charge": "0", "unpaired_electrons": 0, "carriers": "some trapped elsewhere in the film", "lowest_of_the_charges_tried_at_fermi_levels": "below 1.68 eV", "formation_energy_in_r2scan_ev": 1.55, "bonds_of_the_added_Sc": "O at 1.96, O at 1.98, O at 1.98, O at 2.03 Å", "new_bonds_between_anions": ["O39–O61 at 1.44 Å"], "trapped_pairs": [{"what": "two holes, in a new bond", "mainly_on": [{"atom": "O39", "from_the_added_atom_angstrom": 5.5, "bonds": "O at 1.45, Nb at 1.98, Nb at 2.26 Å"}, {"atom": "O61", "from_the_added_atom_angstrom": 4.5, "bonds": "O at 1.45, Nb at 2.10, Nb at 2.21 Å"}]}], "other_minima": [{"uncorrected_energy_over_this_in_hse06_ev": 0.72, "unpaired_electrons": 0, "carriers": "on or beside the defect"}, {"uncorrected_energy_over_this_in_hse06_ev": 0.8, "unpaired_electrons": 0, "carriers": "on or beside the defect"}], "unpaired_electrons_tried_in_either_method": [0, 2], "starts": {"HSE06": 5, "r²SCAN": 28}, "largest_force_ev_per_angstrom": 0.031, "relaxed_positions_of_atoms_that_moved_over_0.15_angstrom": {"Nb1": [1.61, 2.19, 8.09], "Nb2": [10.67, 6.19, 1.91], "Nb3": [9.44, 1.11, 10.7], "Nb4": [4.16, 5.57, 1.19], "Nb7": [7.43, 11.46, 5.52], "Nb10": [0.24, 10.84, 0.16], "Nb11": [7.26, 11.69, 2.22], "Nb12": [10.85, 3.78, 7.64], "Nb13": [4.1, 11.98, 6.81], "Nb16": [0.76, 6.96, 7.35], "Nb18": [7.8, 9.82, 8.32], "Nb19": [8.99, 5.17, 4.68], "Nb20": [3.68, 11.88, 0.8], "Nb21": [2.53, 11.1, 4.29], "Nb22": [5.86, 6.59, 3.52], "Nb23": [5.55, 8.47, 6.62], "Nb24": [10.47, 8.12, 10.36], "Nb25": [10.78, 11.29, 3.79], "Nb27": [9.03, 2.86, 1.93], "Nb28": [6.99, 8.31, 1.15], "O30": [9.59, 0.46, 8.89], "O31": [8.89, 11.02, 7.2], "O32": [6.34, 8.31, 3.03], "O33": [4.29, 5.54, 3.05], "O34": [7.85, 3.8, 0.87], "O35": [9.06, 9.15, 9.46], "O36": [9.14, 4.22, 8.13], "O37": [3.3, 1.45, 7.37], "O38": [3.38, 11.48, 2.59], "O39": [8.74, 7.78, 11.77], "O41": [8.9, 11.22, 4.0], "O43": [11.67, 10.46, 7.85], "O45": [0.92, 11.81, 3.93], "O46": [8.38, 11.94, 0.34], "O47": [10.35, 1.55, 3.38], "O50": [8.61, 3.36, 3.92], "O52": [10.29, 3.93, 5.53], "O54": [5.81, 9.44, 8.34], "O56": [0.79, 7.39, 5.59], "O57": [7.85, 1.39, 2.23], "O58": [11.56, 7.95, 8.88], "O59": [11.17, 9.56, 4.13], "O60": [1.08, 3.2, 6.74], "O61": [8.89, 7.26, 1.57], "O62": [0.71, 0.53, 7.98], "O63": [2.2, 5.96, 7.97], "O64": [5.52, 7.09, 5.26], "O65": [11.39, 5.61, 7.44], "O66": [4.48, 9.73, 6.05], "O67": [11.66, 3.03, 9.1], "O68": [7.19, 9.63, 6.19], "O72": [7.04, 10.95, 9.58], "O73": [9.94, 2.09, 0.53], "O74": [3.89, 12.33, 5.02], "O76": [7.3, 5.51, 3.73], "O79": [11.04, 9.6, 11.24], "O80": [10.37, 4.39, 2.09], "O81": [9.44, 6.57, 9.37], "O83": [3.56, 1.76, 0.44], "O84": [8.39, 5.82, 6.26], "O85": [6.12, 6.78, 12.91], "O86": [9.89, 6.48, 3.79], "O87": [6.02, 12.0, 6.72], "O89": [7.75, 9.92, 1.74], "O91": [12.23, 6.77, 2.59], "O92": [4.66, 7.19, 7.74], "O96": [11.33, 12.39, 10.97], "O97": [2.39, 9.3, 4.02], "O100": [2.55, 3.03, 9.6], "O104": [10.45, 1.95, 6.92], "Sc105": [0.81, 8.16, 3.77]}}, {"charge": "−1", "unpaired_electrons": 1, "carriers": "on or beside the defect", "formation_energy_in_r2scan_ev": 2.95, "correction_included_in_hse06_ev": 0.08, "bonds_of_the_added_Sc": "O at 1.95, O at 1.95, O at 1.99, O at 2.08, O at 2.35 Å", "atoms_with_most_spin": [{"atom": "O91", "spin": 0.76, "from_the_added_atom_angstrom": 2.1, "bonds": "Nb at 2.00, Sc at 2.08 Å"}, {"atom": "O49", "spin": 0.14, "from_the_added_atom_angstrom": 3.3, "bonds": "Nb at 1.85, Nb at 2.11 Å"}], "other_minima": [{"uncorrected_energy_over_this_in_hse06_ev": -0.39, "unpaired_electrons": 1, "carriers": "some trapped elsewhere in the film"}, {"uncorrected_energy_over_this_in_hse06_ev": 0.25, "unpaired_electrons": 1}, {"uncorrected_energy_over_this_in_hse06_ev": 0.4, "unpaired_electrons": 1}], "unpaired_electrons_tried_in_either_method": [1], "starts": {"HSE06": 4, "r²SCAN": 11}, "largest_force_ev_per_angstrom": 0.036, "relaxed_positions_of_atoms_that_moved_over_0.15_angstrom": {"Nb1": [1.54, 2.13, 8.24], "Nb21": [2.44, 11.0, 4.3], "Nb25": [10.7, 11.36, 3.78], "O38": [3.41, 11.29, 2.63], "O45": [0.89, 11.8, 3.89], "O47": [10.34, 1.57, 3.38], "O49": [1.12, 9.09, 1.02], "O59": [10.95, 9.67, 4.35], "O60": [1.01, 3.14, 6.9], "O64": [5.7, 7.11, 5.21], "O66": [4.4, 9.68, 5.93], "O67": [11.51, 2.91, 9.22], "O84": [8.74, 5.93, 6.18], "O86": [10.61, 6.51, 4.04], "O91": [12.17, 7.26, 2.39], "O97": [2.07, 9.22, 4.1], "O100": [2.53, 2.97, 9.73]}}, {"charge": "−2", "unpaired_electrons": 0, "lowest_of_the_charges_tried_at_fermi_levels": "above 1.68 eV", "formation_energy_in_r2scan_ev": 3.2, "correction_included_in_hse06_ev": 0.18, "bonds_of_the_added_Sc": "O at 1.97, O at 1.98, O at 1.99, O at 2.02, O at 2.47 Å", "unpaired_electrons_tried_in_either_method": [0, 2], "starts": {"HSE06": 2, "r²SCAN": 10}, "largest_force_ev_per_angstrom": 0.049, "relaxed_positions_of_atoms_that_moved_over_0.15_angstrom": {"Nb1": [1.56, 2.13, 8.19], "Nb13": [3.97, 11.96, 6.77], "Nb21": [2.41, 10.99, 4.26], "Nb23": [5.52, 8.48, 6.62], "Nb25": [10.71, 11.34, 3.75], "Nb27": [8.99, 2.96, 1.99], "O37": [3.23, 1.46, 7.35], "O38": [3.38, 11.32, 2.59], "O41": [8.81, 11.35, 3.88], "O45": [0.87, 11.8, 3.86], "O47": [10.33, 1.6, 3.37], "O50": [8.59, 3.36, 4.0], "O54": [5.76, 9.5, 8.33], "O60": [1.03, 3.15, 6.85], "O64": [5.65, 7.12, 5.25], "O66": [4.41, 9.7, 5.99], "O67": [11.56, 2.93, 9.19], "O91": [12.1, 7.09, 2.45], "O97": [2.07, 9.21, 4.05], "O100": [2.55, 2.97, 9.7]}}], "notes_on_the_results": {"warnings": ["A later check found that this learned potential's quench tends to leave Nb₂O₅ too open. We haven't tested how that affects the defects."]}}